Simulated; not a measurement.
{"formula": "Cs2CeHo2S6", "space_group": "C2/m", "property": "Bader charges", "method": {"name": "r²SCAN+rVV10, with Bader's analysis of the density", "program": "our DFT code", "known_error": "In our tests on ten compounds of lanthanides with 4f in the core, our DFT code's charge on the lanthanide was 0.03 to 0.08 e higher than VASP's, and no other element's differed by more."}, "notes": ["A Bader charge is not an oxidation state: in a salt it's usually smaller, and in an alloy it also counts how the atoms share the space.", "Our own script averages the atoms' charges, and gives any maximum of the density on a bond between two like atoms of a non-metal or metalloid to those atoms.", "The remaining notes are on the crystal's structure and ground state.", "Ho is calculated as trivalent, with its 4f electrons held in the core, so their moment and levels are left out. Its PAW file is pslibrary's, regenerated with an added f projector that was set by agreement with VASP.", "r²SCAN leaves the 4f electron of trivalent Ce at the Fermi level, which can make an insulator a metal. A partly filled 4f shell has several states in r²SCAN, and a calculation can end in one that is up to 0.1 eV per atom above the lowest.", "The gap in r²SCAN+rVV10 is typically 20 to 30% too narrow, by our tests."], "caution": "The crystal's structure or ground state is in some doubt; see the notes after the results.", "values": {"mean_charges_e": {"Cs": 0.82, "Ce": 1.97, "Ho": 1.96, "S": -1.26}, "mean_basin_volumes_Å3": {"Cs": 37.3, "Ce": 18.4, "Ho": 15.3, "S": 33.2}}, "structure": {"cell": {"a": 6.933, "b": 12.027, "c": 8.486, "beta": 106.01}, "sites": [["Cs", "4g", 0, 0.1677, 0], ["Ce", "2c", 0, 0, 0.5], ["Ho", "4h", 0, 0.3336, 0.5], ["S", "4i", 0.2728, 0, 0.3216], ["S", "8j", 0.2263, 0.167, 0.6783]], "relaxed_in": "r²SCAN+rVV10", "starting_structure": "a calculated one from the Alexandria database"}, "ground_state": {"method": "r²SCAN+rVV10", "program": "our DFT code", "energy_above_hull_meV_per_atom": 16, "magnetic_order_without_the_4f_moments_of_Ho": "none"}, "notes_on_the_results": {"notes": ["The basins leave out 5% of the cell, where the density is under 0.001 electrons per bohr³.", "The remaining notes are on the crystal's structure and ground state.", "Its Ce comes out tetravalent, with no moment, which is doubtful in a compound without N, O, F or Cl: in our tests Ce was trivalent in all 30 such compounds that had a gap and a measured structure, though most of their formulas ask for that. So the real crystal, if it exists, may have moments on Ce, and then a narrower gap or none, whatever the method's usual error."]}, "run_times": {"this_property": ["Our DFT code, r²SCAN+rVV10 single point with Bader charges (11 atoms, 108 k-points): 20 s on 16 vCPUs (Intel Xeon)."]}}